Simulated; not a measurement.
{"formula": "Zr5Ge3", "space_group": "P6_3/mcm", "property": "relaxed structure and ground state", "method": {"name": "rVV10", "program": "VASP 6.6.1", "in_general": "The crystal is relaxed with density functional theory in VASP, a plane-wave PAW code, using rVV10, a nonlocal van der Waals functional, with spin. DFT starts from a learned potential's guess (PET-MAD or PET-OMat) where that lies near the starting structure, and from the starting structure too where the guess goes far. A few collinear magnetic orders are tried wherever a moment survives, and the relaxation keeps the starting symmetry unless such an order lowers it. All this is at 0 K, for perfectly ordered crystals, without zero-point energy, spin–orbit coupling or a Hubbard U. VASP gives the energies, forces and stresses, and our own optimiser moves the atoms and the cell, with the stress corrected for the finite cutoff."}, "structure": {"cell": {"a": 8.142, "c": 5.659}, "sites": [["Zr", "4d", "1/3", "2/3", 0], ["Zr", "6g", 0.252, 0, 0.25], ["Ge", "6g", 0.6111, 0, 0.25]], "relaxed_in": "rVV10", "starting_structure": "a calculated one from the Materials Project", "before_relaxation": {"space_group": "P6_3/mcm", "cell": {"a": 8.077, "c": 5.62}, "sites": [["Zr", "4d", "1/3", "2/3", 0], ["Zr", "6g", 0.2541, 0, 0.25], ["Ge", "6g", 0.6119, 0, 0.25]]}}, "values": {"volume_Å3_per_atom": 20.31, "density_g_per_cm3": 6.89, "formation_energy_eV_per_atom": -0.728, "band_gap_eV": 0.0, "magnetic_order": "none"}, "notes_on_the_results": {"notes": ["Relaxed Zr₅Ge₃: space group P6_3/mcm, 16 atoms in the primitive cell, 20.31 Å³ per atom, 6.89 g/cm³", "Neighbours: Zr1 has 8 Zr (2 at 2.83 and 6 at 3.41 Å) and 6 Ge at 2.89 Å. Zr2 has 5 Ge (2 at 2.78, 1 at 2.92 and 2 at 3.04 Å) and 10 Zr (4 at 3.41, 4 at 3.49 and 2 at 3.55 Å). Ge has 9 Zr at 2.78 to 3.04 Å. The shortest Ge–Ge distance is 3.36 Å.", "Formation energy: −0.728 eV per atom, from hcp Zr (space group P6_3/mmc) and Ge (space group Fd-3m).", "Magnetism: no moments. No lower state came from starting with parallel spins.", "Band gap (rVV10): none, so it is a metal. The density of states at the Fermi level, averaged over about 0.1 eV, is 0.51 per eV per atom."]}, "run_times": {"this_calculation": ["VASP, rVV10 single point, 4 runs (16 atoms): from 66 s (96 k-points, light settings) to 2.7 min (175 k-points) on 32 vCPUs, summing to 7.7 min.", "The learned potential PET-OMat, finite-difference Hessian to precondition DFT's relaxation, 2 runs (16 atoms): 10 s each on 4 vCPUs (AMD EPYC).", "VASP, rVV10 relaxation, 2 runs (16 atoms): 5.5 min (96 k-points, 4 steps) and 6.2 min (175 k-points, 3 steps) on 32 vCPUs (AMD EPYC).", "VASP, rVV10 single point with band energies (16 atoms, 175 k-points, bands at 68 k-points): 5.8 min on 32 vCPUs (AMD EPYC).", "Together these used 13 vCPU-hours."]}}